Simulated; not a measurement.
{"formula": "V6MoCr3", "space_group": "P2_1/m", "property": "Bader charges", "method": {"name": "r²SCAN, with Bader's analysis of the density", "program": "our DFT code", "known_error": "In our tests on over 100 crystals, our DFT code's and VASP's mean charges of an element differed by 0.01 e in the median, and by about 0.3 e at most, in perchlorates, where our DFT code's match a calculation with all the electrons."}, "notes": ["Sites are numbered by element in the order of the structure's list, and are given only where an element's atoms differ by 0.05 e or more.", "A Bader charge is not an oxidation state: in a salt it's usually smaller, and in an alloy it also counts how the atoms share the space.", "Our own script averages the atoms' charges, and gives any maximum of the density on a bond between two like atoms of a non-metal or metalloid to those atoms.", "Electrons between the atoms, as in an electride, count as an atom's unless the density has a maximum there.", "The remaining notes are on the crystal's structure and ground state.", "r²SCAN puts the magnetic metals Cr, Fe and Co too low in energy beside many of their compounds, so one that has been made can seem unstable, most of all where that element is among its competing phases.", "r²SCAN can give a metal moments that are too large, or that the real one lacks, and can choose the wrong order."], "caution": "The crystal's structure or ground state is in some doubt; see the notes after the results.", "structure": {"cell": {"a": 7.297, "b": 4.165, "c": 8.973, "beta": 105.95}, "sites": [["V", "2e", 0.0483, 0.25, 0.4019], ["V", "2e", 0.2422, 0.25, 0.9988], ["V", "2e", 0.3499, 0.25, 0.3064], ["V", "2e", 0.4458, 0.25, 0.5973], ["V", "2e", 0.658, 0.25, 0.2035], ["V", "2e", 0.8546, 0.25, 0.7973], ["Mo", "2e", 0.5511, 0.25, 0.8958], ["Cr", "2e", 0.1445, 0.25, 0.6978], ["Cr", "2e", 0.7516, 0.25, 0.4972], ["Cr", "2e", 0.9545, 0.25, 0.103]], "relaxed_in": "r²SCAN", "starting_structure": "a calculated one from the Alexandria database"}, "values": {"mean_charges_e": {"V": 0.38, "Mo": -0.93, "Cr": -0.45}, "charges_of_unlike_sites_e": {"V1": 0.42, "V2": 0.47, "V3": 0.2, "V4": 0.32, "V5": 0.48, "V6": 0.39, "Cr1": -0.4, "Cr2": -0.51, "Cr3": -0.45}, "mean_basin_volumes_Å3": {"V": 11.7, "Mo": 18.4, "Cr": 14.1}}, "ground_state": {"method": "r²SCAN", "program": "our DFT code", "energy_above_hull_meV_per_atom": 41, "magnetic_order": "antiferromagnetic", "kind_of_order_is_decided_in_this_method": false}, "notes_on_the_results": {"notes": ["The remaining notes are on the crystal's structure and ground state.", "The magnetic order is undecided, since the lowest states are too close to rank with confidence."]}, "run_times": {"this_property": ["Our DFT code, r²SCAN single point with Bader charges (40 atoms, 168 k-points, spin-polarised): 9.3 min on 16 vCPUs (Intel Xeon)."]}}